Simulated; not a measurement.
{"formula": "Sr2Se3", "space_group": "C2/c", "property": "band gap under pressure", "method": {"name": "r²SCAN+rVV10, from cells of slightly less and more volume with the shape and atoms relaxed, at 0 K", "program": "dft", "known_error": "In our tests of r²SCAN on nine mostly stiff crystals without moments, the gap's dE/d ln V was on average 1.0 eV from the measured one and its dE/dP 7 meV per GPa, though a soft crystal's error per GPa can be many times that."}, "notes": ["The remaining notes are on the crystal's structure and ground state.", "The gap in r²SCAN+rVV10 is typically 20 to 30% too narrow, by our tests."], "caution": "Some of these results are doubtful; see the notes after them.", "values": {"gap_slope_with_pressure_meV_per_GPa": -17.6, "gap_slope_with_log_volume_eV": 0.73, "least_direct_gap_slope_with_log_volume_eV": 0.21, "hydrostatic_bulk_modulus_GPa": 41.6}, "structure": {"cell": {"a": 9.913, "b": 8.059, "c": 8.436, "beta": 123.27}, "sites": [["Sr", "8f", 0.1637, 0.2158, 0.1573], ["Se", "4e", 0, 0.9304, 0.25], ["Se", "8f", 0.1321, 0.4668, 0.4019]], "relaxed_in": "r²SCAN+rVV10", "starting_structure": "a calculated one from the Open Quantum Materials Database"}, "ground_state": {"method": "r²SCAN+rVV10", "program": "dft", "energy_above_hull_meV_per_atom": 79, "band_gap_eV": 1.96, "magnetic_order": "none"}, "notes_on_the_results": {"notes": ["With 2% less and more volume (steps of 0.02 in ln V), and the shape and atoms relaxed, the pressure changes by +0.88 and −0.79 GPa, which is a bulk modulus of 41.6 GPa. Each 1% of volume changes a by 0.42%, b by 0.26% and c by 0.28%, and the angles too.", "The r²SCAN+rVV10 gap changes by −14 meV when squeezed and by +15 meV when stretched, so dE/d ln V is 0.73 eV and dE/dP is −17.6 meV per GPa.", "The least direct gap changes by −4 meV when squeezed and by +4 meV when stretched, so its dE/d ln V is 0.21 eV and its dE/dP is −5.1 meV per GPa.", "A slope of under 1 eV in the volume is within the method's error, so even its sign is unsure."]}, "run_times": {"this_property": ["r²SCAN+rVV10 relaxation in a fixed cell, 7 runs (10 atoms, 144 k-points): from 7 s (1 step) to 25 s (5 steps) on 16 vCPUs, summing to 1.9 min.", "r²SCAN+rVV10 single point with band energies, 3 runs (10 atoms, 36 k-points, bands at 46 k-points): 15 to 18 s each on 16 vCPUs (Intel Xeon), summing to 50 s.", "Together these used 44 vCPU-minutes."]}}